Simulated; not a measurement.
{"property": "binding energies and charge levels of a defect pair", "host": "monoclinic HfO₂", "formula": "HfO2", "space_group": "P2_1/c", "defect": "F on a site of O next to Sn on a site of Hf", "symbol": "F_O–Sn_Hf", "method": "The defects' values and the gaps are calculated by DFT, and not measured. The main ones are the hybrid HSE06's, with PBE0's and r²SCAN's beside them where those were obtained. The program is the DFT code, a plane-wave PAW code, at 420 eV, with one mean-value k-point in each supercell. In every functional the cell is held at r²SCAN's lattice, and the host's sites and the distances between them are r²SCAN's. At each charge r²SCAN relaxed many starts in the small cell (sites, bonds made or broken, spins and random moves), and the best of those in the main cell. HSE06 then relaxed the best few at the charges that might be stable, with further starts where a carrier might settle on one atom. PBE0, whose gap is wider, relaxed HSE06's lowest states again. Charged cells have Kumagai and Oba's correction (Phys. Rev. B 89, 195205), by our own code, with the static permittivity. Band edges are the perfect crystal's in the same functional, a hybrid's from a coarse mesh plus r²SCAN's change to a fine one, and they aren't shifted to the measured gap. As a check of the size, r²SCAN's lowest structures were relaxed again in the large cell. There is no spin–orbit coupling, dispersion term or vibrational energy. Each run's spin is collinear and fixed. Open shells with no net spin were tried only on dangling bonds in a covalent crystal, or where some moments had turned over by themselves. Holes on separate anions were mostly tried only with parallel spins, so their net spin is undecided.", "known_error": "Against 60 measured levels of pairs, most of them in Si and none a deep one in an oxide, this method's HSE06 missed by 0.09 eV on average and by at most 0.42, so close levels or spins may be in the wrong order, and 14 of the 60 came out metastable or at or beyond a band's edge. Against 18 measured binding energies HSE06 missed by 0.21 eV on average and by at most 0.74, nearly always binding too strongly. Other functionals' values weren't checked against measurements. Levels in wide-gap oxides and nitrides are probably less sure, since they move with the share of exact exchange. The large cell moved about 95% of r²SCAN's levels and bindings by 0.09 eV or less, though it tends to move a layered host's further. Searching 61 defects again, with three times the random moves, found a lower state in HSE06 for 5 of them, by 0.2 to 0.5 eV, and at 7 of 183 stable charges.", "definitions": "The two parts are nearest neighbours of their kinds of site, and an interstitial lies beside its partner or on an atom beside it. A binding energy is the separate parts' energy less the pair's, so it's positive where they attract. At a fixed charge the parts share it in the cheapest way that their counted states allow, which may leave a hole (h⁺) or an electron (e⁻) to the crystal. At a given Fermi level each has its own stable charge, and electrons come and go at that level. A neutral defect is the lowest of its neutral state and its charged ones with their carriers given to the crystal, at the band's edge or self-trapped. Each charge has the lowest sites, shape and spin that were found for it, so a level may join states on unlike sites. Levels are thermodynamic. Stable charges, structures and unlabelled values are HSE06's. A level at or just beyond an edge is of a localised state, and may lie inside the real gap, above all where HSE06's is too narrow. Another functional's values are for the same charges, from its own valence band, and may lie outside its own gap. They're left out where no such state was obtained in it, or its lowest isn't counted. A state isn't counted if a carrier has over 30% of its weight spread on the far half of the atoms, so shallow, hydrogen-like levels are missing, and such a donor or acceptor shows as charged across the gap. Nor is one in which the host breaks down at an extreme charge, by joining its anions with more holes than the parts bring or by further atoms leaving their sites, though most that have a milder charge's shape do count, as do most pairs with v_O at +2. Such states weren't searched in full. A state's energy is its cell's less the perfect cell's, with its electrons exchanged at the valence band's top and no reservoir for its atoms. Its nearest atoms are in Å from its middle. An atom's moment is the spin in its share of the cell, which can be a neighbour's dangling bond's. A small v is a vacancy.", "notes_with_values_in_HSE06_unless_they_name_another_method": ["Some of these results are doubtful; see the notes after them."], "band_gap_eV": {"HSE06": 5.69, "PBE0": 6.45, "r2SCAN": 4.59}, "binding_energies": {"at_fixed_charge": [{"reaction": "F_O(+1) + Sn_Hf(0) → F_O–Sn_Hf(+1)", "binding_eV": {"HSE06": 0.09, "PBE0": 0.09, "r2SCAN": 0.08, "r2SCAN_in_the_large_cell": 0.08}}, {"reaction": "F_O(+1) + Sn_Hf(-2) → F_O–Sn_Hf(-1)", "binding_eV": {"HSE06": 0.88, "PBE0": 0.89, "r2SCAN": 0.86, "r2SCAN_in_the_large_cell": 0.88}}], "by_fermi_level_in_HSE06": [{"fermi_level": "the host's own trapped hole's", "reaction": "F_O(+1) + Sn_Hf(+1) + e⁻ → F_O–Sn_Hf(+1)", "binding_eV": {"HSE06": 0.04}}, {"fermi_level": "mid-gap", "reaction": "F_O(+1) + Sn_Hf(0) → F_O–Sn_Hf(+1)", "binding_eV": {"HSE06": 0.09}}, {"fermi_level": "the conduction band's bottom", "reaction": "F_O(-1) + Sn_Hf(-2) → F_O–Sn_Hf(-1) + 2 e⁻", "binding_eV": {"HSE06": 0.68}}], "between_neutral_defects_in_HSE06": {"binding_eV": {"HSE06": 1.24}, "with_their_carriers_in_the_crystal": []}, "further_apart_in_r2SCAN": {"charge": 1, "about": "Some pairings beyond nearest neighbours, on the nearest pair's kinds of site, each relaxed once at its spin, with no search. A negative energy means that it's bound more strongly.", "pairings": [{"sites_apart_Å": 3.57, "energy_above_the_nearest_pair_eV": {"r2SCAN": 0.09}}, {"sites_apart_Å": 3.73, "energy_above_the_nearest_pair_eV": {"r2SCAN": 0.09}}, {"sites_apart_Å": 3.92, "energy_above_the_nearest_pair_eV": {"r2SCAN": 0.09}}, {"sites_apart_Å": 4.28, "energy_above_the_nearest_pair_eV": {"r2SCAN": 0.06}}, {"sites_apart_Å": 4.52, "energy_above_the_nearest_pair_eV": {"r2SCAN": 0.08}}, {"sites_apart_Å": 4.77, "energy_above_the_nearest_pair_eV": {"r2SCAN": 0.08}}, {"sites_apart_Å": 4.87, "energy_above_the_nearest_pair_eV": {"r2SCAN": 0.09}}, {"sites_apart_Å": 4.98, "energy_above_the_nearest_pair_eV": {"r2SCAN": 0.1}}]}}, "stable_charges_in_HSE06": [1, -1], "charge_transition_levels": [{"transition": "(+1/-1)", "above_valence_band_eV": {"HSE06": 4.14, "PBE0": 4.54, "r2SCAN": 3.42, "r2SCAN_in_the_large_cell": 3.42}, "below_conduction_band_in_HSE06_eV": 1.54}], "levels_of_metastable_charges_between": [{"transition": "(+1/0)", "above_valence_band_eV": {"HSE06": 4.38, "r2SCAN": 3.63}, "below_conduction_band_in_HSE06_eV": 1.31}, {"transition": "(0/-1)", "above_valence_band_eV": {"HSE06": 3.91, "r2SCAN": 3.22}, "below_conduction_band_in_HSE06_eV": 1.78}], "parts_alone": {"F_O": {"stable_charges_in_HSE06": [1, 0, -1], "charge_transition_levels": [{"transition": "(+1/0)", "above_valence_band_eV": {"HSE06": 5.53, "PBE0": 5.93}, "below_conduction_band_in_HSE06_eV": 0.16}, {"transition": "(0/-1)", "above_valence_band_eV": {"HSE06": 5.65, "PBE0": 6.05}, "below_conduction_band_in_HSE06_eV": 0.04}]}, "Sn_Hf": {"stable_charges_in_HSE06": [1, 0, -2], "charge_transition_levels": [{"transition": "(+1/0)", "above_valence_band_eV": {"HSE06": 0.16, "PBE0": 0.54}, "below_conduction_band_in_HSE06_eV": 5.53}, {"transition": "(0/-2)", "above_valence_band_eV": {"HSE06": 4.54, "PBE0": 4.94, "r2SCAN": 3.82, "r2SCAN_in_the_large_cell": 3.82}, "below_conduction_band_in_HSE06_eV": 1.15}], "levels_of_metastable_charges_between": [{"transition": "(0/-1)", "above_valence_band_eV": {"HSE06": 4.76, "PBE0": 5.17, "r2SCAN": 4.01, "r2SCAN_in_the_large_cell": 4.01}, "below_conduction_band_in_HSE06_eV": 0.92}, {"transition": "(-1/-2)", "above_valence_band_eV": {"HSE06": 4.31, "PBE0": 4.71, "r2SCAN": 3.62, "r2SCAN_in_the_large_cell": 3.63}, "below_conduction_band_in_HSE06_eV": 1.37}]}}, "states": [{"method": "HSE06", "charge": 1, "stable_for_fermi_levels_eV": [0.0, 4.14], "net_spin_μB": 0, "structure": "One F lies on a 3-fold site of O, with 2 Hf at 2.12 to 2.16 Å, 1 Sn at 2.36 Å and 4 O at 2.49 to 2.72 Å. One Sn lies on a 7-fold site of Hf, with 6 O at 2.02 to 2.26 Å and 1 F at 2.36 Å. Those two atoms are 2.36 Å apart.", "energy_eV": {"HSE06": 9455.269}, "of_which_Kumagai_Oba_correction_eV": 0.003, "nearest_atoms": ["F 0.42 -0.38 1.03", "Sn -0.42 0.38 -1.03", "O 0.72 -1.17 -1.64", "O 1.30 1.37 -0.62", "O -1.07 1.77 -2.39", "O -1.82 -0.79 0.02", "Hf 2.17 0.79 1.24", "Hf -0.91 -1.95 1.70", "O -1.45 1.83 0.22", "O -1.57 -0.73 -2.62", "O -0.10 -1.19 3.52", "O 0.87 -2.92 1.92", "O 0.88 2.19 1.95", "O 2.71 -0.72 2.63", "O 3.13 -0.79 0.02"], "next_state_found": {"method": "HSE06", "higher_by_eV": {"HSE06": 0.08}, "net_spin_μB": 0, "structure": "One F lies on a 3-fold site of O, with 2 Hf at 2.14 to 2.26 Å, 1 Sn at 2.22 Å and 5 O at 2.47 to 2.76 Å. One Sn lies on a 7-fold site of Hf, with 6 O at 2.02 to 2.25 Å and 1 F at 2.22 Å. Those two atoms are 2.22 Å apart."}}, {"method": "HSE06", "charge": 0, "stable_for_fermi_levels_eV": null, "net_spin_μB": 1, "structure": "One F lies on a 3-fold site of O, with 2 Hf at 2.08 to 2.22 Å, 1 Sn at 2.34 Å and 2 O at 2.46 to 2.64 Å. One Sn lies on a 7-fold site of Hf, with 6 O at 2.05 to 2.54 Å and 1 F at 2.34 Å. Those two atoms are 2.34 Å apart. Its largest moments, in μB, are 0.41 on Sn and 0.10 on O.", "energy_eV": {"HSE06": 9459.648}, "of_which_Kumagai_Oba_correction_eV": 0}, {"method": "HSE06", "charge": -1, "stable_for_fermi_levels_eV": [4.14, 5.69], "net_spin_μB": 0, "structure": "One F lies on a 3-fold site of O, with 2 Hf at 2.05 to 2.19 Å, 1 Sn at 2.38 Å and 2 O at 2.41 to 2.64 Å. One Sn lies on a 7-fold site of Hf, with 6 O at 2.11 to 2.67 Å and 1 F at 2.38 Å. Those two atoms are 2.38 Å apart.", "energy_eV": {"HSE06": 9463.555}, "of_which_Kumagai_Oba_correction_eV": 0.17, "nearest_atoms": ["F 0.60 0.95 -0.39", "Sn -0.60 -0.95 0.39", "Hf 2.39 1.90 -0.10", "O 1.25 -1.93 0.72", "Hf -0.25 1.43 -2.35", "O -1.84 -2.43 1.59", "O 0.14 -0.11 2.37", "O -1.44 -2.42 -1.24", "O 1.54 2.49 -2.00", "O -2.40 0.46 1.48", "O 1.12 3.34 0.60", "O -1.87 0.43 -1.50", "O 0.95 -0.11 -2.96", "O -1.27 2.95 -1.09", "O 2.91 0.38 1.31", "O 3.32 0.28 -1.30"], "next_state_found": {"method": "HSE06", "higher_by_eV": {"HSE06": 0.13}, "net_spin_μB": 0, "structure": "One F lies on a 3-fold site of O, with 2 Hf at 2.14 Å, 1 Sn at 2.48 Å and 5 O at 2.60 to 2.76 Å. One Sn lies on a 7-fold site of Hf, with 6 O at 2.15 to 2.60 Å and 1 F at 2.48 Å. Those two atoms are 2.48 Å apart."}}], "search": {"charges_tried": [-7, -6, -5, -4, -3, -2, -1, 0, 1], "r2SCAN_relaxations_in_the_small_cell": 547, "r2SCAN_relaxations_in_the_main_cell": 70, "HSE06_relaxations": 29}, "host_crystal": {"lattice": "relaxed in r²SCAN", "primitive_cell_Å": ["5.1140 0.0000 -0.0063", "0.0000 5.1815 0.0000", "-0.8642 0.0000 5.2243"], "atoms_Å": ["Hf 0.8923 0.2168 1.5230", "Hf 3.3574 4.9648 3.6950", "Hf 3.7896 2.8075 1.0828", "Hf 0.4602 2.3740 4.1351", "O -0.1845 3.8465 2.7241", "O 4.4343 1.3350 2.4938", "O 4.0022 1.2557 5.1060", "O 0.2476 3.9258 0.1120", "O 1.6318 0.8613 3.4243", "O 2.6180 4.3202 1.7937", "O 2.1859 3.4521 4.4058", "O 2.0639 1.7294 0.8121"], "static_permittivity_in_r2SCAN_xx_yy_zz": [19.8, 18.3, 15.0], "supercells": {"small": {"atoms": 96, "nearest_image_Å": 10.6}, "main": {"atoms": 144, "nearest_image_Å": 12.4, "matrix": [[-1, 2, -1], [1, 2, 1], [2, -1, -1]], "k_point": [0.23, -0.23, -0.208]}, "large": {"atoms": 288, "nearest_image_Å": 15.9}}}, "notes_on_the_results": {"notes_with_values_in_HSE06_unless_they_name_another_method": ["As the cell gives it, F_O–Sn_Hf would also take the charge -3 within 0.3 eV of the conduction band. That isn't counted, as those electrons may be the host's own, and so may those of any level as near to that band.", "F_O–Sn_Hf(-5) has a state in which atoms of the host have left their sites, which isn't counted, whether the host or a guest holds the further electrons. It would lie under the more positive charges for a Fermi level above 5.64 eV.", "As the cell gives it, F_O would also take the charge -2 within 0.3 eV of the conduction band. That isn't counted, as those electrons may be the host's own, and so may those of any level as near to that band.", "In HSE06 the host traps a hole by itself, 0.10 eV from the band's edge, so a further one that a defect holds no more than 0.05 eV deeper isn't counted."]}, "run_times": ["search of many r²SCAN relaxations, four at a time, in the small cell, 12 runs (96 atoms): 1,712 to 4,528 s each on 16 vCPUs (AMD EPYC).", "r²SCAN relaxation, in the main cell, 79 runs: 79 to 501 s each on 8 vCPUs (AMD EPYC, Intel Xeon).", "HSE06 band edges, in the primitive cell (12 atoms): 17 s on 32 vCPUs (AMD EPYC).", "r²SCAN band edges, in the primitive cell, 2 runs (12 atoms): 8 to 42 s each on 32 vCPUs (AMD EPYC).", "HSE06 relaxation, in the main cell, 30 runs: 7 to 37 s each on one H100.", "r²SCAN relaxation, in the large cell: 94 s on 32 vCPUs (AMD EPYC).", "r²SCAN relaxation, in the large cell, 3 runs: 7 to 9 s each on one H100.", "PBE0 relaxation, in the main cell, 4 runs: 6 to 7 s each on one H100.", "PBE0 band edges, in the primitive cell (12 atoms): 15 s on 32 vCPUs (AMD EPYC)."]}